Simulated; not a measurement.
{"formula": "CaYCuSi3", "space_group": "Fmmm", "property": "electric field gradients and quadrupole couplings", "method": {"name": "r²SCAN", "program": "dft", "known_error": "In our tests on 74 crystals, 83 quadrupole couplings of various elements lay typically 10% from the measured ones, and within 25% four times in five, though small ones can be far off."}, "notes": ["The gradients are for atoms at rest. Vzz is the tensor's principal value of largest size. A coupling is the size of eQVzz/h, for the isotope's tabulated quadrupole moment Q (Stone, IAEA, INDC(NDS)-0833, 2021). A site's number counts its element's sites in the structure's order."], "caution": "Some of these results are doubtful; see the notes after them.", "structure": {"cell": {"a": 8.02, "b": 8.388, "c": 13.817}, "sites": [["Ca", "8h", 0, 0.2462, 0], ["Y", "8f", 0.25, 0.25, 0.25], ["Cu", "8i", 0, 0, 0.3335], ["Si", "8i", 0, 0, 0.1704], ["Si", "16n", 0.2455, 0, 0.4142]], "relaxed_in": "r²SCAN", "starting_structure": "a calculated one from the Open Quantum Materials Database"}, "values": {"sites": {"Ca": {"Vzz_1e21_V_per_m2": -0.68, "asymmetry": 0.02, "isotope": "43Ca", "quadrupole_coupling_size_MHz": 0.67, "highest_NQR_line_MHz": 0.144}, "Y": {"Vzz_1e21_V_per_m2": -1.23, "asymmetry": 0.36}, "Cu": {"Vzz_1e21_V_per_m2": 1.48, "asymmetry": 0.41, "Vzz_axis": "along b", "isotope": "63Cu", "quadrupole_coupling_size_MHz": 7.85, "highest_NQR_line_MHz": 4.03}, "Si1": {"Vzz_1e21_V_per_m2": 1.91, "asymmetry": 0.35}, "Si2": {"Vzz_1e21_V_per_m2": 2.17, "asymmetry": 0.21}}}, "ground_state": {"method": "r²SCAN", "program": "dft", "energy_above_hull_meV_per_atom": 17, "magnetic_order": "none"}, "notes_on_the_results": {"notes": ["By Löwdin's projections, Cu's d orbitals hold 9.69 electrons, and dxy + dx²−y² − (dxz + dyz)/2 − dz² is −0.08, with z along the axis of Vzz. These counts move charge from anions to cations, so they compare only between sites with like neighbours, and to about 0.03 electron. A positive imbalance makes Vzz more positive, but uneven p orbitals, which aren't counted, often outweigh it.", "At Ca, Y, Si1 and Si2, a coarser mesh of k-points may change the gradient by up to a quarter, or by 0.04 × 10²¹ V/m² where it is small."]}, "run_times": {"this_property": ["r²SCAN single point with electric field gradients, 2 runs (12 atoms): 5 s (400 k-points) and 13 s (864 k-points) on 16 vCPUs.", "r²SCAN single point (12 atoms, 400 k-points): 15 s on 16 vCPUs (Intel Xeon).", "Together these used 8.8 vCPU-minutes."]}}